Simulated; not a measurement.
{"property": "core-level binding energies and their shifts (XPS)", "surface": "amorphous InGaZnO₄ with 6.9 OH per nm²", "species": "Si(OEt)4 (tetraethoxysilane), adsorbed whole. Its Si is bonded to 1 O of the surface; 1 of its O is bonded to 1 Ga of the surface. It accepts 1 hydrogen bond. Within the slab 1 Ga–O bond opened.", "structure_from": "r²SCAN+rVV10 in our DFT code relaxed it, after a search with a learned potential. It's the lowest structure found in which the adsorbate stays whole, and its reactions, which may lead lower, weren't searched for. In that functional it lies at -1.76 eV from the clean slab and the free adsorbate.", "series": ["Core levels after adsorption of the compounds SiX4 on amorphous InGaZnO₄ with 6.9 OH per nm², changing the ligands", "Core levels after adsorption of Si(OEt)4 on hydroxylated amorphous oxides, changing the oxide"], "slab": "The slab was cut from a glass that the learned potential PET-MAD-S 1.6 quenched from the melt, and that r²SCAN+rVV10 relaxed to zero stress. Its lower part is held, and carries three split water molecules. That potential placed the water, and annealed the slab, and r²SCAN+rVV10 then chose among several forms. Here its cell has 59 O, 12 Zn, 12 In, 12 Ga, 34 H, Si and 8 C in all, on 1.16 nm², which makes 0.86 of the added species per nm². This is one patch of 1.2 nm² of one glass, whose sites differ from each other and from other patches'. The clean face is metastable, as a rearranged form of a slab of 105 atoms lies about 0.4 eV lower in r²SCAN+rVV10.", "definition": "A binding energy is the energy that takes one electron out of that atom's core shell, with the other electrons relaxed and the nuclei held, as in the main line of an X-ray photoelectron spectrum (XPS). It counts from the clean face's vacuum level, with the substrate's own lines held where they are on the clean face, as spectra are aligned in practice. A measured spectrum counts from the sample's Fermi level, and so lies several eV lower, so it's the distances between the lines here, the substrate's included, that compare with one. A shift is this line less the other, so that a positive one is a higher binding energy. Its initial-state part is the change in the depth of the shell's Kohn–Sham level without a hole, and its final-state part is the rest, which is negative where the hole is better screened. Satellites, multiplets and vibrations are left out.", "method": "Plane-wave PAW DFT in VASP 6.6.1, in r²SCAN, HSE06 and PBEsol, all on that one structure, with a cutoff of 450 eV, real-space projectors, Gaussian smearing of 0.05 eV, the Γ point, and the Coulomb kernel cut off across the vacuum. The PAW files are O, Zn, In_d, Ga_d, H, Si_GW and C. Each energy is the difference of two self-consistent total energies, with and without the hole (ΔSCF). The hole is spherical and has no spin, and the rest of the core is frozen. The runs have no spin. The electron leaves the slab. Our own classical correction turns the thin slab, with a hole in every cell, into a thick solid with one hole. It treats the hole as a charge in a layered dielectric (after Komsa and Pasquarello, Phys. Rev. Lett. 110, 095505, 2013), whose permittivity is the slab's own answer to a field in r²SCAN. With a hole the bands' fillings are held, with few or no empty bands, so VASP's warnings of too few bands and of their order are expected. The energy is minimised until a step gains under 3 meV, or for at most 16 steps (twice, if those still gain over 30), in PBEsol from the ground state's orbitals, and then in each other functional from the last one's. That aims at the state which grows out of the ground state, though where the hole pulls an empty level down, electrons can drift into it. Charges are Bader's, from critic2, and count the hole's own. They're only a rough guide to a shift, since a hole makes its atom's basin swell, and the border between two atoms of one element moves easily. So a species' gain of Bader electrons overstates what the hole draws from the slab, most of all where its atom is bonded to the surface. A bond here is a distance within about 0.4 Å of the sum of two covalent radii.", "scale": "The calculation gives only differences, so each functional is made to match one measured line of each element, which no shift depends on: Si 2p3/2 at 107.1 eV in SiH4 gas (our estimate from the 107.3 eV that Ozaki et al., 2016 give for Si 2p, which we take for the doublet's centre); O 1s at 539.9 eV in H2O gas (as given by Ozaki et al., 2016); C 1s at 290.84 eV in CH4 gas (as given by Wang and Chong, 2025); Ga 2p3/2 at 1116.4 eV from the Fermi level in gallium (as given by the X-Ray Data Booklet), with HSE06 made to match r²SCAN on GaMe3 gas instead; In 3d5/2 at 443.9 eV from the Fermi level in indium (as given by the X-Ray Data Booklet), with HSE06 made to match r²SCAN on InMe3 gas instead; Zn 2p3/2 at 1021.8 eV from the Fermi level in zinc (as given by the X-Ray Data Booklet), with HSE06 made to match r²SCAN on ZnMe2 gas instead. ", "known_errors": "Our lab check was on OH, water and small molecules on oxides, half of them on TiO₂. r²SCAN missed 14 measured shifts between two lines of one element in one sample by 0.30 eV on average, or 11% of their mean size (HSE06 by 0.31 eV and PBEsol by 0.29 eV), and by 1.1 at most, and had the right sign in 14 of the 14 of 0.2 eV or more. It missed 4 distances between lines of unlike elements by 0.34 eV on average, or 0.16% (HSE06 by 0.26 eV and PBEsol by 0.53 eV), and by 0.5 at most. That met our own marks. It had no case like this one, with such a species on this sort of substrate, so these values' errors may be larger. The scale of Ga, In and Zn is set in a metallic crystal, and carries over to other materials less well. On such scales r²SCAN's binding energies of gases were off from measurements by -0.1 to +0.1 eV for Sn, -1.2 to -0.3 eV for Ti, -1.1 to -0.3 eV for Cr, +0.3 to +0.4 eV for Fe and +0.2 to +0.9 eV for Co (at most 0.3%), and no other element was tested. A distance between such a line and another element's has that error too, and shifts between like compounds should be surer. On the molecules by which we chose the PAW files, r²SCAN's shifts differed on average from those of all-electron PySCF, whose whole core relaxes, by 0.18 eV for Si (7%; 6 molecules; 0.11 eV in the final-state part alone), 0.03 eV for O (2%; 8 molecules; 0.05 eV in the final-state part alone), 0.05 eV for C (1%; 10 molecules; 0.03 eV in the final-state part alone), 0.04 eV for Ga (2%; 4 molecules; 0.29 eV in the final-state part alone), 0.04 eV for In (2%; 3 molecules; 0.08 eV in the final-state part alone) and 0.14 eV for Zn (6%; 3 molecules; 0.29 eV in the final-state part alone). In tests on a few insulators and semiconductors, a line moved by 0.03 eV on average and 0.16 at most with the holes twice as far apart, at the same coverage (21 holes, in PBEsol); by 0.03 eV on average and 0.10 at most with a thicker slab (9 holes, in PBEsol); by 0.01 eV on average and 0.08 at most with a finer k-mesh (15 holes, in PBEsol); by 0.03 eV on average and 0.13 at most with a cutoff of 600 eV and exact projectors (9 holes, in r²SCAN). Between our thin slabs of one compound, the distance of the substrate's own lines from each other varies by up to about 0.4 eV (0.7 in SrTiO₃). No shift of a surface species from a free molecule was checked against measurements, and such a one also has the error of the face's vacuum level. The lines are for this coverage, and include the field of the species in the other cells. In three PBEsol tests outside metals, a quarter of the coverage moved a line by 0.14 to 0.37 eV, or 14 to 27% of the species' change to the vacuum level. A line also depends on its structure: bonds 0.02 Å shorter moved one molecule's Hf 4f by 0.22 eV.", "doubts_on_the_structure": ["It counts as whole, but has 1 Si–O bond stretched by over 18%, and so has gone part of the way to a reaction."], "substrate": {"about": "Its own lines are of a hole on one atom near the clean slab's middle, which is only 5 Å under its outermost atoms, moved by their initial-state shifts to the mean of that element's atoms there.", "binding_energy_eV": {"In 3d5/2": {"r²SCAN": 448.97, "HSE06": 449.05, "PBEsol": 448.82}, "Ga 2p3/2": {"r²SCAN": 1121.72, "HSE06": 1121.84, "PBEsol": 1121.49}, "Zn 2p3/2": {"r²SCAN": 1025.85, "HSE06": 1025.97, "PBEsol": 1025.75}, "O 1s": {"r²SCAN": 534.55, "HSE06": 534.54, "PBEsol": 534.64}}, "standard_deviation_of_those_atoms'_levels_in_r²SCAN_eV": {"In": 0.35, "Ga": 0.36, "Zn": 0.21, "O": 0.43}, "electronic_permittivity_in_the_slab's_middle_in_r²SCAN": 4.0, "change_of_the_vacuum_level_from_the_clean_face's_in_r²SCAN_eV": -0.15}, "lines": [{"line": "Si 2p3/2", "atom": "Si1", "which_is": "Si in Si(OEt)4, bonded to 4 O, and to O of the surface", "atoms_like_it_with_itself": 1, "bond_lengths_ang": {"O": [1.65, 1.65, 1.74, 1.93], "surface O": [1.69]}, "height_over_the_clean_face's_outermost_heavy_atom_ang": 1.1, "binding_energy_eV": {"r²SCAN": 106.86, "HSE06": 106.92, "PBEsol": 106.63}, "shifts": [{"from": "free Si(OEt)4's Si bonded to 4 O", "eV": {"r²SCAN": -0.64, "HSE06": -0.62, "PBEsol": -0.73}, "initial-state_part_in_r²SCAN_eV": 0.53, "final-state_part_in_r²SCAN_eV": -1.17}], "in_r²SCAN": {"bader_charge_without_and_with_the_hole_e": [3.21, 3.35], "species'_gain_of_bader_electrons_with_the_hole": 0.26, "correction_for_the_hole's_images_already_included_eV": 3.13}}, {"line": "O 1s", "atom": "O2", "which_is": "O in Si(OEt)4, bonded to C and Si, and to Ga of the surface", "atoms_like_it_with_itself": 1, "bond_lengths_ang": {"C": [1.45], "Si": [1.93], "surface Ga": [1.87]}, "height_over_the_clean_face's_outermost_heavy_atom_ang": 0.6, "binding_energy_eV": {"r²SCAN": 536.53, "HSE06": 536.55, "PBEsol": 536.62}, "shifts": [{"from": "the substrate's own line", "eV": {"r²SCAN": 1.98, "HSE06": 2.01, "PBEsol": 1.97}, "initial-state_part_in_r²SCAN_eV": 0.82, "final-state_part_in_r²SCAN_eV": 1.16}, {"from": "free Si(OEt)4's O bonded to C and Si", "eV": {"r²SCAN": -1.03, "HSE06": -1.0, "PBEsol": -1.05}, "initial-state_part_in_r²SCAN_eV": 0.43, "final-state_part_in_r²SCAN_eV": -1.46}], "in_r²SCAN": {"bader_charge_without_and_with_the_hole_e": [-1.28, -0.76], "species'_gain_of_bader_electrons_with_the_hole": 0.21, "correction_for_the_hole's_images_already_included_eV": 3.08}}, {"line": "C 1s", "atom": "C3", "which_is": "C in Si(OEt)4, bonded to 2 H, O and C", "atoms_like_it_with_itself": 4, "bond_lengths_ang": {"H": [1.09, 1.1], "O": [1.41], "C": [1.52]}, "height_over_the_clean_face's_outermost_heavy_atom_ang": 2.3, "binding_energy_eV": {"r²SCAN": 290.97, "HSE06": 291.03, "PBEsol": 290.88}, "shifts": [{"from": "free Si(OEt)4's C bonded to 2 H, O and C", "eV": {"r²SCAN": -1.03, "HSE06": -1.01, "PBEsol": -1.11}, "initial-state_part_in_r²SCAN_eV": -0.12, "final-state_part_in_r²SCAN_eV": -0.91}], "in_r²SCAN": {"bader_charge_without_and_with_the_hole_e": [0.52, -0.56], "species'_gain_of_bader_electrons_with_the_hole": 0.09, "range_of_the_like_atoms'_initial-state_shifts_from_this_one_eV": [-0.05, 0.13], "correction_for_the_hole's_images_already_included_eV": 3.25}}, {"line": "O 1s", "atom": "O4", "which_is": "O in Si(OEt)4, bonded to C and Si", "atoms_like_it_with_itself": 3, "bond_lengths_ang": {"C": [1.42], "Si": [1.74]}, "hydrogen_bonds": ["accepted from O, 1.68 Å from the H"], "height_over_the_clean_face's_outermost_heavy_atom_ang": 1.5, "binding_energy_eV": {"r²SCAN": 536.11, "HSE06": 536.1, "PBEsol": 536.21}, "shifts": [{"from": "the substrate's own line", "eV": {"r²SCAN": 1.56, "HSE06": 1.56, "PBEsol": 1.57}, "initial-state_part_in_r²SCAN_eV": 0.11, "final-state_part_in_r²SCAN_eV": 1.45}, {"from": "free Si(OEt)4's O bonded to C and Si", "eV": {"r²SCAN": -1.45, "HSE06": -1.44, "PBEsol": -1.45}, "initial-state_part_in_r²SCAN_eV": -0.28, "final-state_part_in_r²SCAN_eV": -1.17}], "in_r²SCAN": {"bader_charge_without_and_with_the_hole_e": [-1.36, -0.79], "species'_gain_of_bader_electrons_with_the_hole": 0.13, "range_of_the_like_atoms'_initial-state_shifts_from_this_one_eV": [-0.04, 0.14], "correction_for_the_hole's_images_already_included_eV": 3.14}}, {"line": "C 1s", "atom": "C5", "which_is": "C in Si(OEt)4, bonded to 3 H and C", "atoms_like_it_with_itself": 4, "bond_lengths_ang": {"H": [1.09, 1.09, 1.09], "C": [1.52]}, "height_over_the_clean_face's_outermost_heavy_atom_ang": 1.7, "binding_energy_eV": {"r²SCAN": 289.44, "HSE06": 289.49, "PBEsol": 289.38}, "shifts": [{"from": "free Si(OEt)4's C bonded to 3 H and C", "eV": {"r²SCAN": -0.99, "HSE06": -0.95, "PBEsol": -1.07}, "initial-state_part_in_r²SCAN_eV": -0.02, "final-state_part_in_r²SCAN_eV": -0.97}], "in_r²SCAN": {"bader_charge_without_and_with_the_hole_e": [-0.01, -1.15], "species'_gain_of_bader_electrons_with_the_hole": 0.07, "range_of_the_like_atoms'_initial-state_shifts_from_this_one_eV": [-0.26, 0.19], "correction_for_the_hole's_images_already_included_eV": 3.18}}, {"line": "O 1s", "atom": "O6", "which_is": "surface O bonded to Zn and Ga, and to Si of the species", "atoms_like_it_with_itself": 1, "bond_lengths_ang": {"Zn": [1.92], "Ga": [1.98], "species Si": [1.69]}, "height_over_the_clean_face's_outermost_heavy_atom_ang": -0.5, "binding_energy_eV": {"r²SCAN": 535.68, "HSE06": 535.66, "PBEsol": 535.75}, "shifts": [{"from": "the substrate's own line", "eV": {"r²SCAN": 1.13, "HSE06": 1.12, "PBEsol": 1.11}, "initial-state_part_in_r²SCAN_eV": 0.29, "final-state_part_in_r²SCAN_eV": 0.84}], "in_r²SCAN": {"bader_charge_without_and_with_the_hole_e": [-1.45, -0.87], "correction_for_the_hole's_images_already_included_eV": 2.95}}, {"line": "Ga 2p3/2", "atom": "Ga7", "which_is": "surface Ga bonded to 3 O, and to O of the species", "atoms_like_it_with_itself": 1, "bond_lengths_ang": {"O": [1.82, 1.85, 1.88], "species O": [1.87]}, "height_over_the_clean_face's_outermost_heavy_atom_ang": -1.2, "binding_energy_eV": {"r²SCAN": 1122.23, "HSE06": 1122.37, "PBEsol": 1122.0}, "shifts": [{"from": "the substrate's own line", "eV": {"r²SCAN": 0.52, "HSE06": 0.52, "PBEsol": 0.51}, "initial-state_part_in_r²SCAN_eV": 0.13, "final-state_part_in_r²SCAN_eV": 0.39}], "in_r²SCAN": {"bader_charge_without_and_with_the_hole_e": [1.91, 2.31], "correction_for_the_hole's_images_already_included_eV": 2.88}}], "agreement_of_the_functionals": {"shifts_whose_sign_they_agree_on": 9, "shifts_whose_sign_they_disagree_on": 0, "their_mean_span": "0.05 eV, or 4% of the shifts' mean size"}, "clean_face's_top_atoms'_binding_energies_in_r²SCAN_eV": ["O bonded to H, Ga and In, 2.7 Å deep: 535.99", "O bonded to H, Ga and In, 0.3 Å deep: 537.20", "Ga bonded to 4 O, 2.0 Å deep: 1121.90", "Ga bonded to 4 O, 2.5 Å deep: 1122.23", "O bonded to H and Ga, 0.0 Å deep: 536.09", "O bonded to H and Ga, 0.4 Å deep: 536.46", "O bonded to H and 2 Zn, 1.8 Å deep: 536.45", "O bonded to H, In and Zn, 0.5 Å deep: 535.83", "Ga bonded to 5 O, 1.8 Å deep: 1122.26"], "structure": {"about": "In Å, with z along the outward normal. The atoms with lines are numbered, and the rest of the species and the slab's nearest atoms follow.", "cell_ang": [[10.829, 0.0, 0.0], [0.318, 10.751, 0.0], [0.0, 0.0, 27.0]], "atoms": ["Si1 0.00 0.00 0.00", "O2 -1.84 0.22 -0.51", "C3 0.12 -2.58 1.13", "O4 1.67 -0.34 0.39", "C5 -0.41 -3.88 0.58", "O6 0.34 0.39 -1.61", "Ga7 -2.26 -0.05 -2.32", "O -0.50 -1.51 0.45", "H -0.21 -3.95 -0.49", "H -1.49 -3.95 0.72", "H 0.05 -4.73 1.08", "H 1.21 -2.53 1.04", "H -0.12 -2.49 2.20", "C -0.48 2.11 3.22", "C 0.49 1.66 2.14", "O -0.24 1.31 0.98", "H 0.07 2.38 4.13", "H -1.04 2.98 2.89", "H -1.18 1.32 3.46", "H 1.19 2.46 1.90", "H 1.07 0.80 2.49", "C 3.88 0.02 -0.56", "C 2.70 0.61 0.20", "H 4.23 -0.88 -0.05", "H 3.60 -0.22 -1.59", "H 4.71 0.72 -0.60", "H 3.05 0.95 1.18", "H 2.32 1.49 -0.34", "C -3.52 1.38 0.81", "C -2.88 0.05 0.48", "H -3.99 1.83 -0.07", "H -4.30 1.23 1.57", "H -2.78 2.07 1.21", "H -2.41 -0.39 1.36", "H -3.61 -0.66 0.10", "H 1.79 -1.60 -0.72", "O -3.99 -0.61 -2.44", "O -1.92 1.61 -3.06", "O -1.08 -1.29 -3.07", "Zn -0.09 2.09 -2.38", "Ga 0.83 -0.99 -2.94", "H 4.45 -2.30 -1.82", "O -4.51 3.17 -1.86", "H -4.32 -0.40 -3.32", "H 4.07 2.52 -2.15", "H 2.38 0.98 -3.40", "H 1.37 -5.82 -1.08", "O 1.59 -2.07 -1.57", "H -4.50 4.07 -1.51", "O 1.86 0.30 -3.88", "O -0.43 -4.18 -3.22", "H -1.16 -7.09 -0.54", "O 3.53 2.37 -2.94", "O 4.37 -3.09 -2.36", "O 2.12 -5.62 -1.66", "O -0.57 -7.02 -1.29", "Ga -1.74 -2.92 -3.65", "Zn -0.94 -5.98 -2.90", "Ga -3.23 2.93 -3.13"]}, "run_times": ["the ground state of a slab in VASP, in PBEsol and then r²SCAN and then HSE06, with its answer to a field (138 atoms): 1,817 s on 16 vCPUs (Intel Xeon).", "a core hole of a slab in VASP, in PBEsol and then r²SCAN and then HSE06, 7 runs (138 atoms): 1,249 to 1,936 s each on 16 vCPUs (AMD EPYC, Intel Xeon)."]}